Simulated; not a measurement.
{"series": "Ions by the loss of tBu from MMe(tBu), in the gas", "what_changes": "the central atom, M", "about": "These values are gathered from the members' own records, and the series may have further members that aren't given here. A pair of members is compared in the methods that have both. The methods disagree on it if two put it in opposite orders, each by more than any stated margin, and it's otherwise too close to tell if one is within that margin. Signs are counted likewise. A percentage is null where the mean size is within the margin. Agreement between methods doesn't show that they're right.", "quantities": [{"quantity": "the threshold at 0 K of dissociative attachment, with the electron on what is lost, in eV", "methods_and_checks": ["A threshold is the least energy that an electron has to bring for the parts at rest, with no barrier or resonance calculated, and a negative one means that the step gives out energy. Single points in PySCF, in a triple-zeta basis with diffuse functions (quadruple zeta for CCSD(T)), on ωB97X-D3(BJ) structures, with a shared spin–orbit shift and, unless the value is vertical, zero-point energy. A member may never have been made. Each ion has the lowest form that any start reached. Other isomers weren't searched for, and may lie lower. Thresholds of attachment aren't checked against measurements."], "members": [{"member": "e⁻ + ZnMe(tBu) → ZnMe + tBu⁻", "ωB97M-V": 2.69, "PBE0-D3(BJ)": 2.61, "r²SCAN-D4": 2.52, "B2GP-PLYP-D3(BJ)": 2.68, "CCSD(T)": 2.81}, {"member": "e⁻ + AlMe(tBu) → AlMe + tBu⁻", "ωB97M-V": 1.34, "PBE0-D3(BJ)": 1.59, "r²SCAN-D4": 1.6, "B2GP-PLYP-D3(BJ)": 1.48, "CCSD(T)": 1.34}, {"member": "e⁻ + GaMe(tBu) → GaMe + tBu⁻", "ωB97M-V": 1.04, "PBE0-D3(BJ)": 1.17, "r²SCAN-D4": 1.16, "B2GP-PLYP-D3(BJ)": 1.14, "CCSD(T)": 1.01}, {"member": "e⁻ + InMe(tBu) → InMe + tBu⁻", "ωB97M-V": 0.79, "PBE0-D3(BJ)": 0.85, "r²SCAN-D4": 0.83, "B2GP-PLYP-D3(BJ)": 0.79, "CCSD(T)": 0.7}, {"member": "e⁻ + SeMe(tBu) → SeMe + tBu⁻", "ωB97M-V": 2.57, "PBE0-D3(BJ)": 2.59, "r²SCAN-D4": 2.44, "B2GP-PLYP-D3(BJ)": 2.58, "CCSD(T)": 2.56}], "agreement": {"margin": 0.05, "all methods": {"on_each_member's_sign": {"agree": 5, "disagree": 0}, "on_each_pair's_order": {"agree": 9, "disagree": 0, "too_close_to_tell": 1}}, "PBE0-D3(BJ) against ωB97M-V": {"on_each_member's_sign": {"agree": 5, "disagree": 0}, "on_each_pair's_order": {"agree": 9, "disagree": 0, "too_close_to_tell": 1}, "mean_difference": 0.076, "mean_absolute_difference_as_percent_of_the_mean_size": 6.4, "mean_absolute_difference_in_changes_between_members_as_percent_of_their_mean_size": 14.4}, "r²SCAN-D4 against ωB97M-V": {"on_each_member's_sign": {"agree": 5, "disagree": 0}, "on_each_pair's_order": {"agree": 10, "disagree": 0}, "mean_difference": 0.024, "mean_absolute_difference_as_percent_of_the_mean_size": 8.5, "mean_absolute_difference_in_changes_between_members_as_percent_of_their_mean_size": 20.8}, "B2GP-PLYP-D3(BJ) against ωB97M-V": {"on_each_member's_sign": {"agree": 5, "disagree": 0}, "on_each_pair's_order": {"agree": 10, "disagree": 0}, "mean_difference": 0.048, "mean_absolute_difference_as_percent_of_the_mean_size": 3.1, "mean_absolute_difference_in_changes_between_members_as_percent_of_their_mean_size": 7.5}, "CCSD(T) against ωB97M-V": {"on_each_member's_sign": {"agree": 5, "disagree": 0}, "on_each_pair's_order": {"agree": 10, "disagree": 0}, "mean_difference": -0.002, "mean_absolute_difference_as_percent_of_the_mean_size": 3.0, "mean_absolute_difference_in_changes_between_members_as_percent_of_their_mean_size": 8.4}}}, {"quantity": "the threshold at 0 K of dissociative ionisation, in eV", "methods_and_checks": ["A threshold is the least energy that an electron has to bring for the parts at rest, with no barrier or resonance calculated, and a negative one means that the step gives out energy. Single points in PySCF, in a triple-zeta basis with diffuse functions (quadruple zeta for CCSD(T)), on ωB97X-D3(BJ) structures, with a shared spin–orbit shift and, unless the value is vertical, zero-point energy. A member may never have been made. Each ion has the lowest form that any start reached. Other isomers weren't searched for, and may lie lower. The check that follows covers only the members that are marked as within it. On 16 measured thresholds of dissociative ionisation (of halomethanes, three hydrides and three carbonyls), ωB97M-V is off by a mean of 0.25 eV (2.1%), which passes the limit of 3% that was set beforehand, as do its trends."], "members": [{"member": "e⁻ + ZnMe(tBu) → ZnMe⁺ + tBu + 2 e⁻", "ωB97M-V": 9.8, "PBE0-D3(BJ)": 9.67, "r²SCAN-D4": 9.73, "B2GP-PLYP-D3(BJ)": 9.77, "CCSD(T)": 10.04}, {"member": "e⁻ + AlMe(tBu) → AlMe⁺ + tBu + 2 e⁻", "ωB97M-V": 8.93, "PBE0-D3(BJ)": 8.99, "r²SCAN-D4": 8.93, "B2GP-PLYP-D3(BJ)": 9.01, "CCSD(T)": 9.18}, {"member": "e⁻ + GaMe(tBu) → GaMe⁺ + tBu + 2 e⁻", "ωB97M-V": 8.71, "PBE0-D3(BJ)": 8.65, "r²SCAN-D4": 8.65, "B2GP-PLYP-D3(BJ)": 8.76, "CCSD(T)": 8.88}, {"member": "e⁻ + InMe(tBu) → InMe⁺ + tBu + 2 e⁻", "ωB97M-V": 8.05, "PBE0-D3(BJ)": 7.9, "r²SCAN-D4": 7.85, "B2GP-PLYP-D3(BJ)": 7.97, "CCSD(T)": 8.11}, {"member": "e⁻ + SeMe(tBu) → SeMe⁺ + tBu + 2 e⁻", "ωB97M-V": 11.27, "PBE0-D3(BJ)": 11.15, "r²SCAN-D4": 11.02, "B2GP-PLYP-D3(BJ)": 11.25, "CCSD(T)": 11.41}], "agreement": {"margin": 0.05, "all methods": {"on_each_member's_sign": {"agree": 5, "disagree": 0}, "on_each_pair's_order": {"agree": 10, "disagree": 0}}, "PBE0-D3(BJ) against ωB97M-V": {"on_each_member's_sign": {"agree": 5, "disagree": 0}, "on_each_pair's_order": {"agree": 10, "disagree": 0}, "mean_difference": -0.08, "mean_absolute_difference_as_percent_of_the_mean_size": 1.1, "mean_absolute_difference_in_changes_between_members_as_percent_of_their_mean_size": 6.5}, "r²SCAN-D4 against ωB97M-V": {"on_each_member's_sign": {"agree": 5, "disagree": 0}, "on_each_pair's_order": {"agree": 10, "disagree": 0}, "mean_difference": -0.116, "mean_absolute_difference_as_percent_of_the_mean_size": 1.2, "mean_absolute_difference_in_changes_between_members_as_percent_of_their_mean_size": 8.5}, "B2GP-PLYP-D3(BJ) against ωB97M-V": {"on_each_member's_sign": {"agree": 5, "disagree": 0}, "on_each_pair's_order": {"agree": 10, "disagree": 0}, "mean_difference": 0.0, "mean_absolute_difference_as_percent_of_the_mean_size": 0.6, "mean_absolute_difference_in_changes_between_members_as_percent_of_their_mean_size": 5.3}, "CCSD(T) against ωB97M-V": {"on_each_member's_sign": {"agree": 5, "disagree": 0}, "on_each_pair's_order": {"agree": 10, "disagree": 0}, "mean_difference": 0.172, "mean_absolute_difference_as_percent_of_the_mean_size": 1.8, "mean_absolute_difference_in_changes_between_members_as_percent_of_their_mean_size": 6.4}}}, {"quantity": "the threshold at 0 K of dissociative attachment, with the electron on what remains, in eV", "methods_and_checks": ["A threshold is the least energy that an electron has to bring for the parts at rest, with no barrier or resonance calculated, and a negative one means that the step gives out energy. Single points in PySCF, in a triple-zeta basis with diffuse functions (quadruple zeta for CCSD(T)), on ωB97X-D3(BJ) structures, with a shared spin–orbit shift and, unless the value is vertical, zero-point energy. A member may never have been made. Each ion has the lowest form that any start reached. Other isomers weren't searched for, and may lie lower. Thresholds of attachment aren't checked against measurements."], "members": [{"member": "e⁻ + ZnMe(tBu) → ZnMe⁻ + tBu", "ωB97M-V": 1.74, "PBE0-D3(BJ)": 1.61, "r²SCAN-D4": 1.56, "B2GP-PLYP-D3(BJ)": 1.77, "CCSD(T)": 1.94}, {"member": "e⁻ + InMe(tBu) → InMe⁻ + tBu", "ωB97M-V": 0.54, "PBE0-D3(BJ)": 0.39, "r²SCAN-D4": 0.3, "B2GP-PLYP-D3(BJ)": 0.54, "CCSD(T)": 0.53}, {"member": "e⁻ + SeMe(tBu) → SeMe⁻ + tBu", "ωB97M-V": 0.77, "PBE0-D3(BJ)": 0.71, "r²SCAN-D4": 0.55, "B2GP-PLYP-D3(BJ)": 0.79, "CCSD(T)": 0.82}], "agreement": {"margin": 0.05, "all methods": {"on_each_member's_sign": {"agree": 3, "disagree": 0}, "on_each_pair's_order": {"agree": 3, "disagree": 0}}, "PBE0-D3(BJ) against ωB97M-V": {"on_each_member's_sign": {"agree": 3, "disagree": 0}, "on_each_pair's_order": {"agree": 3, "disagree": 0}, "mean_difference": -0.113, "mean_absolute_difference_as_percent_of_the_mean_size": 11.1, "mean_absolute_difference_in_changes_between_members_as_percent_of_their_mean_size": 7.5}, "r²SCAN-D4 against ωB97M-V": {"on_each_member's_sign": {"agree": 3, "disagree": 0}, "on_each_pair's_order": {"agree": 3, "disagree": 0}, "mean_difference": -0.213, "mean_absolute_difference_as_percent_of_the_mean_size": 21.0, "mean_absolute_difference_in_changes_between_members_as_percent_of_their_mean_size": 5.0}, "B2GP-PLYP-D3(BJ) against ωB97M-V": {"on_each_member's_sign": {"agree": 3, "disagree": 0}, "on_each_pair's_order": {"agree": 3, "disagree": 0}, "mean_difference": 0.0167, "mean_absolute_difference_as_percent_of_the_mean_size": 1.6, "mean_absolute_difference_in_changes_between_members_as_percent_of_their_mean_size": 2.5}, "CCSD(T) against ωB97M-V": {"on_each_member's_sign": {"agree": 3, "disagree": 0}, "on_each_pair's_order": {"agree": 3, "disagree": 0}, "mean_difference": 0.08, "mean_absolute_difference_as_percent_of_the_mean_size": 8.5, "mean_absolute_difference_in_changes_between_members_as_percent_of_their_mean_size": 17.5}}}]}